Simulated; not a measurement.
{"material": "amorphous Hf₄₈Y₂₅La₁₈Al₉ oxide", "nominal_atomic_percent": {"Al": 3.28, "Hf": 17.52, "La": 6.57, "O": 63.5, "Y": 9.12}, "how_its_cells_were_made": "The learned potential PET-MAD-S 1.6 cooled 6 melts of about 100 atoms (starting temperature 4000 to 4500 K) at 95 to 270 K/ps, with its pressure corrected to DFT's, to 45% of their starting temperature, and then to 300 K in a few ps. VASP, in r²SCAN+rVV10 without spin, then relaxed each glass's atoms and volume at 0 K. Springs kept the hot anions from pairing. So fast a quench leaves more disorder than a real glass has, and the composition may really crystallise or unmix.", "cells": 6, "density": {"method": "The volume that VASP's r²SCAN+rVV10 gave after the learned potential's quench.", "known_error": "It was 4% from the measured density (root mean square) in 45 oxide glasses and dense films.", "g_per_cm3": 7.39}, "thermal_conductivity": {"method": "Calculated by the harmonic theory of Allen and Feldman, in r²SCAN+rVV10 without spin, by our plane-wave PAW DFT code. That relaxed each cell's atoms again at its volume, to 0.003 eV/Å, and found its force constants by perturbation theory, at 500 eV and Γ. They were interpolated to 4×4×4 wavevectors, with the long-ranged forces of the Born charges. A mode's diffusivity sums its couplings to the others by the heat flux, and we gave that sum's delta function a Gaussian's standard deviation of 1 to 1.1 meV, which is four spacings of the lower half of the modes. The modes have Bose–Einstein statistics, and the structure is frozen at every temperature. Anharmonicity, the long free paths of sound waves, any electrons' heat and a film's interfaces are left out.", "known_error": "It usually reads low, and it failed its check on films. For about 55 bulk oxide glasses at room temperature, it gave a median 0.8 of the measured value, and 0.65 to 1.1 for eight in ten. About a quarter of those were measured as diffusivities, which we multiplied by our own heat capacities. For 19 oxide and nitride films the median was 0.8 too, but that range was 0.5 to 1.6, and it predicted the changes between one laboratory's films no better than assuming none. In–Zn and In–Ga–Zn oxides read 0.45 to 0.75, and no oxide of Hf or Zr could be checked. Other temperatures are nearly unchecked, and the cold values can be much lower still, as Si₃N₄'s was at 100 K.", "numerical_tests": "In tests on three to fourteen oxide cells each, other k-points, a higher cutoff or HSE06 moved the value at 300 K by under 2%. Twice the atoms moved Al₂O₃'s by 2%, and SiO₂'s by −1 ± 8%. VASP's force constants, with our own sum, agreed within 3% in two cells.", "cautions": ["Some of these results are doubtful; see the notes after them."], "at_300_k_w_per_m_k": 0.798, "its_standard_error_over_the_cells": 0.009, "by_cell_at_300_k_w_per_m_k": {"1": 0.792, "2": 0.816, "3": 0.822, "4": 0.784, "5": 0.762, "6": 0.813}, "thermal_diffusivity_at_300_k_mm2_per_s": 0.332, "by_temperature_w_per_m_k": {"100 K": 0.405, "150 K": 0.556, "200 K": 0.667, "250 K": 0.744, "300 K": 0.798, "400 K": 0.864, "500 K": 0.9, "600 K": 0.922}, "notes_on_the_results": {"cautions": ["In cell 4, the Bragg reflections are near or over our limit for a glass, so there may be some crystalline order.", "In cell 3, some interpolated modes away from Γ are imaginary, and are left out."]}}, "minimum_thermal_conductivity": {"method": "Cahill and Pohl's formula, for comparison, with the speeds of sound from Voigt's averages of VASP's r²SCAN+rVV10 elastic constants. For those a learned potential proposed how the ions follow a strain.", "known_error": "For about 75 oxides and nitrides, the value at 300 K was a median 1.0 times the measured one, and 0.7 to 1.6 for eight in ten. Such cells' Young's moduli average about a fifth under the measured ones, so the speeds are probably a tenth low.", "longitudinal_and_transverse_speeds_km_per_s": [4.76, 2.51], "at_300_k_w_per_m_k": 0.87, "at_high_temperature_w_per_m_k": 0.96}, "thermodynamics": {"method": "Our harmonic sums over the same r²SCAN+rVV10 modes of our DFT code, at constant volume.", "known_error": "They weren't checked against measurements. They leave out anharmonicity, expansion, the glass transition and the configurational entropy.", "heat_capacity_j_per_g_k": {"100 K": 0.141, "150 K": 0.209, "200 K": 0.261, "250 K": 0.298, "300 K": 0.325, "400 K": 0.359, "500 K": 0.378, "600 K": 0.39}, "vibrational_entropy_at_300_k_j_per_k_and_mole_of_atoms": 21.2, "zero_point_energy_mev_per_atom": 64.1}, "vibrations": {"method": "Our sums over the same harmonic r²SCAN+rVV10 modes and Allen–Feldman diffusivities of our DFT code, with the cells pooled. A participation ratio is 1 where all atoms share a mode's energy equally.", "known_error": "They weren't checked against measurements. In four cells of various glasses, VASP's wavenumbers agreed within about 5 cm⁻¹ (root mean square). So small a cell describes the lowest band poorly, and overstates a localised mode's participation ratio.", "columns": ["per cent of the modes", "their mean diffusivity in mm²/s", "per cent of the conductivity at 300 K", "their mean participation ratio at Γ", "per cent of the infrared intensity at Γ, by the Born charges of every cell"], "by_wavenumber_per_cm": {"0 to 50": [2.0, 0.772, 6.0, 0.17, 0.2], "50 to 100": [8.6, 0.48, 15.8, 0.24, 1.2], "100 to 150": [10.6, 0.381, 15.2, 0.27, 2.0], "150 to 200": [9.2, 0.339, 11.4, 0.33, 4.7], "200 to 250": [8.5, 0.271, 8.1, 0.36, 7.6], "250 to 300": [7.9, 0.258, 6.9, 0.37, 14.2], "300 to 350": [7.4, 0.288, 6.8, 0.36, 16.9], "350 to 400": [7.6, 0.307, 7.0, 0.33, 14.2], "400 to 450": [7.2, 0.306, 6.1, 0.34, 10.5], "450 to 500": [6.7, 0.299, 5.2, 0.32, 8.2], "500 to 550": [6.2, 0.293, 4.3, 0.3, 6.5], "550 to 600": [5.0, 0.271, 2.9, 0.28, 4.1], "600 to 650": [3.8, 0.264, 2.0, 0.25, 3.1], "650 to 700": [3.1, 0.226, 1.2, 0.22, 1.6], "700 to 750": [3.0, 0.151, 0.7, 0.15, 1.7], "750 to 800": [1.8, 0.08, 0.2, 0.08, 1.6], "800 to 850": [1.0, 0.09, 0.1, 0.05, 1.4], "850 to 900": [0.1, 0.037, 0.0, 0.03, 0.1]}}, "dielectric_response": {"method": "Perturbation theory in r²SCAN+rVV10 by our DFT code, on a shifted 2×2×2 mesh, with the ions' part from the harmonic modes at Γ. One soft mode can dominate that part in a cell, so these are medians over every cell.", "known_error": "These weren't themselves checked against measurements. In 356 oxide cells both constants were a median 2% above those of a method in VASP, whose static constant erred by about 25% against measured oxides. That one was 1.6 to 1.8 times too high for five of nine films with much La or Zr, and only 0.4 to 0.6 of the four highest measured constants, those of Nb₂O₅, SrTa₂O₆, LaLuO₃ and a bismuth borate.", "electronic_dielectric_constant": 4.13, "static_dielectric_constant": 21.2, "mean_born_charges_e": {"Al": 2.86, "Hf": 4.79, "La": 4.18, "O": -2.45, "Y": 3.84}}, "notes_on_the_results": {"remarks": ["1 of the 6 melts showed Bragg peaks at first, and ended amorphous only when cooled again, faster."]}, "run_times": ["r²SCAN+rVV10 relaxation, perturbation theory with a field and Allen–Feldman sums in our DFT code, 6 runs (96 to 104 atoms): 765 to 1,049 s each on 16 vCPUs (AMD EPYC)."]}